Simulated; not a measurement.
{"formula": "MgSiO3", "space_group": "P2_1/c", "property": "Raman spectrum", "method": {"name": "harmonic modes at Γ, from force constants, Born charges and Raman tensors by perturbation theory in r²SCAN, with Placzek's formula for a powder's areas at 532 nm and 300 K, off resonance", "program": "The DFT code, with our own scripts for the modes, their symmetries and their areas", "known_error": "In our tests on 40 insulators, half of 110 measured Raman lines were met within 1.4%, and nine in ten within 7%; the line of largest area was the one that is measured strongest in 8 of 10 crystals (whose spectra we took from memory), and no efficiency was set against a measured one."}, "notes": ["Strongest means of largest area. Widths aren't calculated, and a narrow line may stand taller.", "Only a few kinds of bond are examined in naming a mode's motion, so it may also stretch others.", "The remaining notes are on the crystal's structure and ground state.", "The gap in r²SCAN is typically 20 to 30% too narrow, by our tests."], "caution": "Some of these results are doubtful; see the notes after them.", "structure": {"cell": {"a": 9.375, "b": 8.81, "c": 5.166, "beta": 103.28}, "sites": [["Mg", "4e", 0.2441, 0.0127, 0.4573], ["Mg", "4e", 0.2489, 0.6536, 0.4652], ["Si", "4e", 0.0536, 0.1629, 0.825], ["Si", "4e", 0.4567, 0.159, 0.2527], ["O", "4e", 0.1057, 0.193, 0.1543], ["O", "4e", 0.1239, 0.6604, 0.7474], ["O", "4e", 0.1344, 0.0176, 0.7447], ["O", "4e", 0.3665, 0.6604, 0.1797], ["O", "4e", 0.3769, 0.5009, 0.6979], ["O", "4e", 0.3938, 0.2185, 0.5115]], "relaxed_in": "r²SCAN", "starting_structure": "a measured one from the Crystallography Open Database"}, "values": {"lines_allowed_by_symmetry": 60, "strongest_line_cm-1": 1011, "strongest_line_percent_of_area": 14, "strongest_line_efficiency_1e-9_per_cm_per_sr": 10, "total_efficiency_1e-9_per_cm_per_sr": 71, "lines": [{"frequency_cm-1": 123, "symmetry": "Ag", "area_percent_of_strongest": 19, "kinetic_energy_and_motion": "O 53%, Si 32%"}, {"frequency_cm-1": 145, "symmetry": "Ag", "area_percent_of_strongest": 13, "kinetic_energy_and_motion": "O 69%, Si 29%"}, {"frequency_cm-1": 158, "symmetry": "Ag", "area_percent_of_strongest": 4, "kinetic_energy_and_motion": "O 46%, Mg 40%"}, {"frequency_cm-1": 158, "symmetry": "Bg", "area_percent_of_strongest": 3, "kinetic_energy_and_motion": "O 50%, Si 26%, Mg 24%"}, {"frequency_cm-1": 166, "symmetry": "Bg", "area_percent_of_strongest": "<1", "kinetic_energy_and_motion": "O 37%, Si 37%, Mg 26%"}, {"frequency_cm-1": 191, "symmetry": "Bg", "area_percent_of_strongest": 1, "kinetic_energy_and_motion": "Mg 55%, O 38%"}, {"frequency_cm-1": 196, "symmetry": "Bg", "area_percent_of_strongest": 7, "kinetic_energy_and_motion": "O 66%, Mg 24%"}, {"frequency_cm-1": 199, "symmetry": "Ag", "area_percent_of_strongest": 3, "kinetic_energy_and_motion": "O 64%, Si 21%, Mg 15%"}, {"frequency_cm-1": 205, "symmetry": "Ag", "area_percent_of_strongest": 4, "kinetic_energy_and_motion": "O 46%, Mg 32%, Si 22%"}, {"frequency_cm-1": 210, "symmetry": "Ag", "area_percent_of_strongest": 4, "kinetic_energy_and_motion": "O 51%, Mg 34%, Si 16%"}, {"frequency_cm-1": 235, "symmetry": "Bg", "area_percent_of_strongest": 2, "kinetic_energy_and_motion": "Mg 63%, O 25%"}, {"frequency_cm-1": 236, "symmetry": "Ag", "area_percent_of_strongest": 3, "kinetic_energy_and_motion": "O 49%, Mg 30%, Si 21%"}, {"frequency_cm-1": 245, "symmetry": "Bg", "area_percent_of_strongest": 10, "kinetic_energy_and_motion": "Mg 58%, O 38%"}, {"frequency_cm-1": 249, "symmetry": "Ag", "area_percent_of_strongest": 19, "kinetic_energy_and_motion": "O 52%, Mg 30%, Si 18%"}, {"frequency_cm-1": 280, "symmetry": "Ag", "area_percent_of_strongest": 4, "kinetic_energy_and_motion": "O 59%, Mg 28%"}, {"frequency_cm-1": 292, "symmetry": "Bg", "area_percent_of_strongest": "<1", "kinetic_energy_and_motion": "O 71%, Si 27%"}, {"frequency_cm-1": 303, "symmetry": "Bg", "area_percent_of_strongest": "<1", "kinetic_energy_and_motion": "O 59%, Mg 33%"}, {"frequency_cm-1": 306, "symmetry": "Ag", "area_percent_of_strongest": 3, "kinetic_energy_and_motion": "Mg 61%, O 26%"}, {"frequency_cm-1": 327, "symmetry": "Bg", "area_percent_of_strongest": 2, "kinetic_energy_and_motion": "O 76%, Mg 17%"}, {"frequency_cm-1": 327, "symmetry": "Ag", "area_percent_of_strongest": 6, "kinetic_energy_and_motion": "Mg 57%, O 35%"}, {"frequency_cm-1": 341, "symmetry": "Bg", "area_percent_of_strongest": 2, "kinetic_energy_and_motion": "Mg 62%, O 34%"}, {"frequency_cm-1": 344, "symmetry": "Bg", "area_percent_of_strongest": "<1", "kinetic_energy_and_motion": "O 51%, Mg 44%"}, {"frequency_cm-1": 346, "symmetry": "Ag", "area_percent_of_strongest": 34, "kinetic_energy_and_motion": "O 60%, Mg 31%"}, {"frequency_cm-1": 351, "symmetry": "Ag", "area_percent_of_strongest": 62, "kinetic_energy_and_motion": "O 64%, Mg 32%"}, {"frequency_cm-1": 374, "symmetry": "Ag", "area_percent_of_strongest": 20, "kinetic_energy_and_motion": "O 89%"}, {"frequency_cm-1": 376, "symmetry": "Bg", "area_percent_of_strongest": 2, "kinetic_energy_and_motion": "O 48%, Mg 32%, Si 20%"}, {"frequency_cm-1": 390, "symmetry": "Bg", "area_percent_of_strongest": 6, "kinetic_energy_and_motion": "O 80%"}, {"frequency_cm-1": 398, "symmetry": "Bg", "area_percent_of_strongest": 1, "kinetic_energy_and_motion": "O 72%"}, {"frequency_cm-1": 409, "symmetry": "Ag", "area_percent_of_strongest": 15, "kinetic_energy_and_motion": "O 65%, Mg 30%"}, {"frequency_cm-1": 419, "symmetry": "Bg", "area_percent_of_strongest": "<1", "kinetic_energy_and_motion": "O 71%, Mg 15%"}, {"frequency_cm-1": 422, "symmetry": "Ag", "area_percent_of_strongest": 7, "kinetic_energy_and_motion": "O 66%, Mg 28%"}, {"frequency_cm-1": 434, "symmetry": "Ag", "area_percent_of_strongest": 20, "kinetic_energy_and_motion": "O 48%, Mg 41%"}, {"frequency_cm-1": 453, "symmetry": "Bg", "area_percent_of_strongest": "<1", "kinetic_energy_and_motion": "O 70%, Si 25%"}, {"frequency_cm-1": 455, "symmetry": "Ag", "area_percent_of_strongest": 3, "kinetic_energy_and_motion": "O 61%, Mg 30%"}, {"frequency_cm-1": 467, "symmetry": "Bg", "area_percent_of_strongest": 1, "kinetic_energy_and_motion": "O 64%, Mg 28%"}, {"frequency_cm-1": 484, "symmetry": "Bg", "area_percent_of_strongest": 2, "kinetic_energy_and_motion": "O 47%, Mg 35%, Si 18%"}, {"frequency_cm-1": 513, "symmetry": "Ag", "area_percent_of_strongest": 3, "kinetic_energy_and_motion": "O 74%, Si 19%"}, {"frequency_cm-1": 522, "symmetry": "Bg", "area_percent_of_strongest": 4, "kinetic_energy_and_motion": "O 74%, Mg 20%"}, {"frequency_cm-1": 527, "symmetry": "Ag", "area_percent_of_strongest": 5, "kinetic_energy_and_motion": "O 70%, Si 24%"}, {"frequency_cm-1": 534, "symmetry": "Bg", "area_percent_of_strongest": 2, "kinetic_energy_and_motion": "O 90%"}, {"frequency_cm-1": 546, "symmetry": "Ag", "area_percent_of_strongest": 6, "kinetic_energy_and_motion": "O 59%, Si 30%"}, {"frequency_cm-1": 555, "symmetry": "Ag", "area_percent_of_strongest": 3, "kinetic_energy_and_motion": "O 59%, Si 30%"}, {"frequency_cm-1": 582, "symmetry": "Bg", "area_percent_of_strongest": 4, "kinetic_energy_and_motion": "O 72%, Si 17%"}, {"frequency_cm-1": 594, "symmetry": "Bg", "area_percent_of_strongest": 2, "kinetic_energy_and_motion": "O 72%, Si 20%"}, {"frequency_cm-1": 664, "symmetry": "Ag", "area_percent_of_strongest": 73, "kinetic_energy_and_motion": "O 57%, Si 34%"}, {"frequency_cm-1": 686, "symmetry": "Ag", "area_percent_of_strongest": 95, "kinetic_energy_and_motion": "O 62%, Si 31%"}, {"frequency_cm-1": 742, "symmetry": "Bg", "area_percent_of_strongest": "<1", "kinetic_energy_and_motion": "Si 74%, O 25%; stretches Si–O"}, {"frequency_cm-1": 756, "symmetry": "Bg", "area_percent_of_strongest": 4, "kinetic_energy_and_motion": "Si 70%, O 29%; stretches Si–O"}, {"frequency_cm-1": 849, "symmetry": "Ag", "area_percent_of_strongest": 7, "kinetic_energy_and_motion": "O 78%, Si 22%; stretches Si–O"}, {"frequency_cm-1": 893, "symmetry": "Bg", "area_percent_of_strongest": 1, "kinetic_energy_and_motion": "O 78%, Si 21%; stretches Si–O"}, {"frequency_cm-1": 917, "symmetry": "Bg", "area_percent_of_strongest": "<1", "kinetic_energy_and_motion": "O 89%; stretches Si–O"}, {"frequency_cm-1": 928, "symmetry": "Ag", "area_percent_of_strongest": 5, "kinetic_energy_and_motion": "O 78%, Si 22%; stretches Si–O"}, {"frequency_cm-1": 929, "symmetry": "Bg", "area_percent_of_strongest": "<1", "kinetic_energy_and_motion": "O 75%, Si 24%; stretches Si–O"}, {"frequency_cm-1": 935, "symmetry": "Ag", "area_percent_of_strongest": 9, "kinetic_energy_and_motion": "O 73%, Si 26%; stretches Si–O"}, {"frequency_cm-1": 1011, "symmetry": "Ag", "area_percent_of_strongest": 100, "kinetic_energy_and_motion": "O 64%, Si 35%; stretches Si–O"}, {"frequency_cm-1": 1023, "symmetry": "Bg", "area_percent_of_strongest": 1, "kinetic_energy_and_motion": "O 78%, Si 22%; stretches Si–O"}, {"frequency_cm-1": 1032, "symmetry": "Ag", "area_percent_of_strongest": 72, "kinetic_energy_and_motion": "O 63%, Si 37%; stretches Si–O"}, {"frequency_cm-1": 1044, "symmetry": "Ag", "area_percent_of_strongest": 24, "kinetic_energy_and_motion": "O 62%, Si 38%; stretches Si–O"}, {"frequency_cm-1": 1047, "symmetry": "Bg", "area_percent_of_strongest": 5, "kinetic_energy_and_motion": "O 61%, Si 38%; stretches Si–O"}, {"frequency_cm-1": 1062, "symmetry": "Bg", "area_percent_of_strongest": 5, "kinetic_energy_and_motion": "O 58%, Si 41%; stretches Si–O"}], "optical_modes_by_where_symmetry_allows_them": {"Raman": "30Ag + 30Bg", "infrared": "29Au + 28Bu"}, "mean_electronic_permittivity": 2.74}, "measured": ["Measured on MgSiO3 (Pbca): electronic permittivity 2.69 (along b, 60 K, polarised infrared reflectance).", "Measured on MgSiO3 (Pbca): electronic permittivity 2.66 (along c, 60 K, polarised infrared reflectance)."], "ground_state": {"method": "r²SCAN", "program": "dft", "energy_above_hull_meV_per_atom": 0, "magnetic_order": "none"}, "notes_on_the_results": {"notes": ["The line at 686 cm⁻¹ is 95% as strong as the strongest, so a small error could make them change places.", "In the vibration at 1011 cm⁻¹, with the largest move of an atom taken as 0.1 Å, the first-order changes of length include −0.04 to +0.16 Å for Si–O (1.59 to 1.68 Å long, and changing most at 1.61) and −0.06 to 0.00 Å for Mg–O (1.99 to 2.27 Å long, and changing most at 2.03).", "A separate calculation of its harmonic spectrum, by frozen waves, found no imaginary mode at its own wavevectors."]}, "run_times": {"this_property": ["r²SCAN DFPT Γ-point phonons, permittivity and Born charges with their ground state (40 atoms, 24 k-points, further k-points of its own for the field's response): 2.1 min on 16 vCPUs (AMD EPYC).", "r²SCAN DFPT Raman tensors and χ⁽²⁾ with their ground state (40 atoms, 12 k-points, 45-point k-mesh for the density and further k-points of its own for the field's response): 89 s on 16 vCPUs (AMD EPYC).", "Together these used 57 vCPU-minutes."]}}